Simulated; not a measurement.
{"formula": "V2MoTe2Se4", "space_group": "P3m1", "property": "band gap", "method": {"name": "HSE06, without phonons or spin–orbit coupling", "program": "dft", "known_error": "In our tests HSE06 left no gap in two magnets that are measured to have one of about 1 eV or more."}, "notes": ["The calculation keeps the crystal's symmetry, so it could miss a gap that needs orbitals or charges to order, or atoms to pair.", "The remaining notes are on the crystal's structure and ground state.", "Without a U, r²SCAN+rVV10 can turn an insulating sulfide or selenide with moments into a metal, as r²SCAN did GaV₄S₈ in our tests, though most such metals had no gap in HSE06 either.", "r²SCAN+rVV10 can give a metal moments that are too large, or that the real one lacks, and can choose the wrong order."], "caution": "The crystal's structure or ground state is in some doubt; see the notes after the results.", "values": {"band_gap_eV": 0.0}, "structure": {"cell": {"a": 3.407, "c": 20.545}, "sites": [["V", "1a", 0, 0, 0], ["V", "1b", "1/3", "2/3", 0.3097], ["Mo", "1a", 0, 0, 0.6396], ["Te", "1b", "1/3", "2/3", 0.5495], ["Te", "1b", "1/3", "2/3", 0.7296], ["Se", "1a", 0, 0, 0.2336], ["Se", "1a", 0, 0, 0.3858], ["Se", "1b", "1/3", "2/3", 0.0762], ["Se", "1b", "1/3", "2/3", 0.9239]], "relaxed_in": "r²SCAN+rVV10", "starting_structure": "a calculated one from the Alexandria database"}, "ground_state": {"method": "r²SCAN+rVV10", "program": "dft", "energy_above_hull_meV_per_atom": 111, "band_gap_eV": 0.0, "band_gap_with_spin_orbit_eV": 0.0, "magnetic_order": "ferrimagnetic", "kind_of_order_is_decided_in_this_method": false}, "notes_on_the_results": {"notes": ["The valence and conduction bands overlap, by at least 0.05 eV.", "Neither spin has a gap at the Fermi level in HSE06.", "The remaining notes are on the crystal's structure and ground state.", "The magnetic order is undecided, since the lowest states are too close to rank with confidence. Its opposed V moments are equal, as in an antiferromagnet, and it counts as ferrimagnetic only because no symmetry relates their sites."]}, "run_times": {"this_property": ["HSE06 single point with band energies (9 atoms, 144 k-points, bands at 7 k-points, spin-polarised): 2.8 min on 16 vCPUs (AMD EPYC).", "HSE06 single point with band energies (9 atoms, 144 k-points, bands at 7 k-points, spin-polarised): 6.0 min on 32 vCPUs (Intel Xeon).", "PBEsol+U single point (9 atoms, 25 k-points, spin-polarised): 27 s on 4 vCPUs (Intel Xeon).", "PBEsol+U search for the lowest filling of the orbitals (9 atoms, 25 k-points, spin-polarised, light settings): 11 min on 4 vCPUs (Intel Xeon).", "PBEsol+U single point (9 atoms, 25 k-points, spin-polarised): 15 s on 4 vCPUs (Intel Xeon).", "Together these used 4.7 vCPU-hours."]}}